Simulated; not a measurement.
{"formula": "V3Mn", "space_group": "R-3m", "property": "relaxed structure and formation energy", "method": {"name": "r²SCAN", "program": "dft", "known_error": "On magnetic metals in our tests, it missed measured formation enthalpies by 0.08 eV per atom and volumes by 2% on average. Its competing phases and elements may have used any of our builds. Put on one zero, their energies agreed within 0.13 meV per atom in nine of ten, but about one magnetic run in fifty ended in another state."}, "notes": ["A learned potential took the relaxation's first steps, and DFT finished it. No distortion of lower symmetry was looked for, except any that an order of spins or orbitals brings, so the crystal may be unstable against one.", "The hull is built from a list of measured and predicted phases of these elements, in the same method. Most of those were relaxed by a learned potential and then loosely by DFT, which in a few left the potential's cell as it was.", "In our tests the cohesive energies of 22 transition metals missed by 0.4 eV per atom on average, and a compound carries its elements' errors in proportion.", "The states at the Fermi level are averaged over about 0.1 eV.", "A label such as V1 counts that element's sites, in the structure's order.", "The formation energy is relative to bcc V and antiferromagnetic δ-Mn (lower in r²SCAN than its usual form).", "r²SCAN can give a metal moments that are too large, or that the real one lacks, and can choose the wrong order."], "caution": "Some of these results are doubtful; see the notes after them.", "structure": {"cell": {"a": 4.078, "c": 10.796}, "sites": [["V", "3a", 0, 0, 0], ["V", "6c", 0, 0, 0.25], ["Mn", "3b", 0, 0, 0.5]], "relaxed_in": "r²SCAN", "before_relaxation": {"source": "a calculated one from the Open Quantum Materials Database", "space_group": "Fm-3m", "cell": {"a": 5.816}, "sites": [["V", "4a", 0, 0, 0], ["V", "8c", 0.25, 0.25, 0.25], ["Mn", "4b", 0.5, 0.5, 0.5]]}}, "values": {"formation_energy_eV_per_atom": -0.074, "energy_above_hull_meV_per_atom": 38, "cohesive_energy_eV_per_atom": 4.38, "band_gap_eV": 0.0, "states_at_fermi_level_per_eV_per_atom": 0.77, "unenhanced_sommerfeld_coefficient_mJ_per_K2_per_mol_of_atoms": 1.82, "density_g_per_cm3": 6.66, "volume_Å3_per_atom": 12.96, "magnetic_order": "antiferromagnetic", "kind_of_order_is_decided_in_this_method": true, "net_moment_μB_per_formula_unit": 0.0, "dimensions_of_bonding": 3, "is_polar": false, "nearest_neighbours_Å": {"V–Mn": 2.52, "V–V": 2.52}, "neighbours": {"V1": "8 V (6 at 2.52 and 2 at 2.70 Å) and 6 Mn at 2.96 Å", "V2": "10 V (3 at 2.52, 1 at 2.70 and 6 at 2.96 Å) and 4 Mn (3 at 2.52 and 1 at 2.70 Å)", "Mn": "14 V (6 at 2.52, 2 at 2.70 and 6 at 2.96 Å)"}, "lowest_mixture_of_other_formulas": [{"formula": "VMn", "space_group": "Pm-3m", "share_of_atoms": 0.5, "formation_energy_eV_per_atom": -0.224, "structure_is_from": "the Materials Project"}, {"formula": "V", "share_of_atoms": 0.5}], "energy_above_that_mixture_meV_per_atom": 38}, "notes_on_the_results": {"notes": ["The crystal's relaxation began in space group Fm-3m with 4 atoms in the primitive cell, and didn't keep that symmetry.", "Another structure of this formula, one from Alexandria in space group Immm, lies 21 meV per atom below the crystal. That structure has a formation energy of −0.095 eV per atom and 12.4 Å³ per atom, and is listed with 4 atoms in its primitive cell. On its own mesh of k-points, that structure's gap is zero in r²SCAN.", "Against the structure on which the magnetic orders were first compared, the lowest one's relaxation strains the crystal by up to 5.6%."]}, "run_times": {"relaxation_and_ground_state": ["The learned potential PET-OMat, first guess at the structure, which DFT may not use (4 atoms): 8 s on 4 vCPUs (AMD EPYC).", "r²SCAN single point, 3 runs (4 atoms, spin-polarised): from 6 s (6×6×6 k-mesh) to 13 s (1,024 k-points, light settings) on 4 vCPUs (AMD EPYC), summing to 29 s.", "r²SCAN single point, 2 runs (8 atoms, 2,048 k-points, spin-polarised): 1.7 to 2.0 min each on 16 vCPUs (AMD EPYC).", "r²SCAN relaxation, 4 runs (4 atoms): from 7 s (9×9×9 k-mesh, 5 steps) to 17 s (9×9×9 k-mesh, spin-polarised, 11 steps) on 4 vCPUs (AMD EPYC), summing to 50 s.", "r²SCAN relaxation, 7 runs: from 12 s (4 atoms, 16×16×16 k-mesh, spin-polarised, 9 steps) to 29 s (8 atoms, 392 k-points, spin-polarised, 9 steps) on 16 vCPUs (AMD EPYC), summing to 2.2 min.", "r²SCAN single point, 16 runs (light settings): from 4 s (4 atoms, 1,024 k-points) to 34 s (8 atoms, 512 k-points, spin-polarised) on 4 vCPUs (AMD EPYC), summing to 3.2 min.", "r²SCAN single point (8 atoms, 2,048 k-points, spin-polarised): 17 s on 16 vCPUs (AMD EPYC).", "r²SCAN single point with band energies (8 atoms, 2,048 k-points, bands at 213 k-points, spin-polarised): 25 s on 16 vCPUs (AMD EPYC).", "Together these used 2.1 vCPU-hours."]}}